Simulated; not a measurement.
{"series": "Reduction of Fe(III) with 1 × L, at a net charge of +1, to Fe(II), with no proton", "what_changes": "the ligand L", "about": "These values are gathered from the members' own records, and the series may have further members that aren't given here. A pair of members is compared in the methods that have both. The methods disagree on it if two put it in opposite orders, each by more than any stated margin, and it's otherwise too close to tell if one is within that margin. Signs are counted likewise. A percentage is null where the mean size is within the margin. Agreement between methods doesn't show that they're right.", "quantities": [{"quantity": "standard potential against the hydrogen electrode, in V, with 12 outer waters", "methods_and_checks": ["Single points in def2-TZVPD and SMD water, with any CCSD(T) in a local approximation (DLPNO) and near its basis limit, on B3LYP-D4's structures and vibrations of the lowest forms that a learned potential proposed, at 25 °C. Any CCSD(T) has ωB97M-V's outer waters. All methods share their arrangements, which scatter by about 6 kJ/mol a solute, so small differences between members may be chance. Against 76 potentials that were measured, or follow from measured constants, ωB97M-V's values with 12 outer waters were 0.20 V off on average (34% of their mean size), with a mean error of +0.12. The other methods' average misses were: PBE0-D3(BJ) 0.19, r²SCAN-D4 0.31, CCSD(T) 0.08 (on 12). Between like-charged cases that differ only in the ion or the ligand, the 104 changes were off by 35% of their measured mean size, and 96% of the 83 of 0.2 V or more had the right sign. Within one oxidation state, the 46 changes were off by 14% of their measured mean size, and 100% of the 35 of 0.2 V or more had the right sign. The check of ωB97M-V, whose marks were 0.3 V, 50% and 85%, was passed."], "members": [{"member": "1-hydroxyethane-1,1-diphosphonate", "note": "[Fe(C₂H₆O₇P₂)(H₂O)₅]⁺ + e⁻ ⇌ [Fe(C₂H₆O₇P₂)(H₂O)₄] + H₂O.", "ωB97M-V": 0.96, "PBE0-D3(BJ)": 0.83, "r²SCAN-D4": 0.32}, {"member": "L-tartrate", "note": "[Fe(C₄H₄O₆)(H₂O)₄]⁺ + e⁻ ⇌ [Fe(C₄H₄O₆)(H₂O)₃] + H₂O.", "ωB97M-V": 0.92, "PBE0-D3(BJ)": 0.85, "r²SCAN-D4": 0.21}, {"member": "catecholate", "note": "[Fe(C₆H₄O₂)(H₂O)₄]⁺ + e⁻ ⇌ [Fe(C₆H₄O₂)(H₂O)₄]. For a cluster of [Fe(C₆H₄O₂)(H₂O)₄]⁺: Its C₆H₄O₂ has a spin population of 0.8 in ωB97M-V, and so is largely a radical. The centre's oxidation state is only formal. Its record lists a doubt.", "ωB97M-V": 0.57, "PBE0-D3(BJ)": 0.35, "r²SCAN-D4": -0.23}, {"member": "malonate", "note": "[Fe(C₃H₂O₄)(H₂O)₄]⁺ + e⁻ ⇌ [Fe(C₃H₂O₄)(H₂O)₄].", "ωB97M-V": 0.6, "PBE0-D3(BJ)": 0.47, "r²SCAN-D4": -0.07}, {"member": "oxalate", "note": "[Fe(C₂O₄)(H₂O)₄]⁺ + e⁻ ⇌ [Fe(C₂O₄)(H₂O)₄].", "ωB97M-V": 0.81, "PBE0-D3(BJ)": 0.66, "r²SCAN-D4": 0.07}], "agreement": {"margin": 0.05, "all methods": {"on_each_member's_sign": {"agree": 3, "disagree": 2}, "on_each_pair's_order": {"agree": 8, "disagree": 0, "too_close_to_tell": 2}}, "PBE0-D3(BJ) against ωB97M-V": {"on_each_member's_sign": {"agree": 5, "disagree": 0}, "on_each_pair's_order": {"agree": 8, "disagree": 0, "too_close_to_tell": 2}, "mean_difference": -0.14, "mean_absolute_difference_as_percent_of_the_mean_size": 18.1, "mean_absolute_difference_in_changes_between_members_as_percent_of_their_mean_size": 29.1}, "r²SCAN-D4 against ωB97M-V": {"on_each_member's_sign": {"agree": 3, "disagree": 2}, "on_each_pair's_order": {"agree": 8, "disagree": 0, "too_close_to_tell": 2}, "mean_difference": -0.712, "mean_absolute_difference_as_percent_of_the_mean_size": 92.2, "mean_absolute_difference_in_changes_between_members_as_percent_of_their_mean_size": 35.5}}}, {"quantity": "standard potential against the hydrogen electrode, in V, with no outer waters", "methods_and_checks": ["Single points in def2-TZVPD and SMD water, with any CCSD(T) in a local approximation (DLPNO) and near its basis limit, on B3LYP-D4's structures and vibrations of the lowest forms that a learned potential proposed, at 25 °C. Each species' form was chosen by ωB97M-V, allowing for outer waters, and so needn't be its lowest without them, or in another method. Against 76 potentials that were measured, or follow from measured constants, ωB97M-V's values with no outer waters were 0.47 V off on average (83% of their mean size), with a mean error of +0.43. The other methods' average misses were: PBE0-D3(BJ) 0.36, r²SCAN-D4 0.27, LC-ωPBE-D3(BJ) 0.44, CCSD(T) 0.29 (on 12). Between like-charged cases that differ only in the ion or the ligand, the 104 changes were off by 29% of their measured mean size, and 99% of the 83 of 0.2 V or more had the right sign. Within one oxidation state, the 46 changes were off by 18% of their measured mean size, and 100% of the 35 of 0.2 V or more had the right sign. The check of ωB97M-V, whose marks were 0.3 V, 50% and 85%, was missed."], "members": [{"member": "1-hydroxyethane-1,1-diphosphonate", "note": "[Fe(C₂H₇O₇P₂)(OH)(H₂O)₄]⁺ + e⁻ ⇌ [Fe(C₂H₆O₇P₂)(H₂O)₄] + H₂O.", "ωB97M-V": 1.43, "PBE0-D3(BJ)": 1.04, "r²SCAN-D4": 0.52, "LC-ωPBE-D3(BJ)": 1.38}, {"member": "L-tartrate", "note": "[Fe(C₄H₄O₆)(H₂O)₄]⁺ + e⁻ ⇌ [Fe(C₄H₄O₆)(H₂O)₃] + H₂O.", "ωB97M-V": 1.19, "PBE0-D3(BJ)": 0.82, "r²SCAN-D4": 0.26, "LC-ωPBE-D3(BJ)": 1.17}, {"member": "catecholate", "note": "[Fe(C₆H₄O₂)(H₂O)₄]⁺ + e⁻ ⇌ [Fe(C₆H₄O₂)(H₂O)₄]. For [Fe(C₆H₄O₂)(H₂O)₄]⁺: Its C₆H₄O₂ has a spin population of 1.0 in ωB97M-V, and so is largely a radical. The centre's oxidation state is only formal. Its record lists a doubt.", "ωB97M-V": 0.26, "PBE0-D3(BJ)": -0.01, "r²SCAN-D4": -0.39, "LC-ωPBE-D3(BJ)": 0.11}, {"member": "malonate", "note": "[Fe(C₃H₂O₄)(H₂O)₄]⁺ + e⁻ ⇌ [Fe(C₃H₂O₄)(H₂O)₄].", "ωB97M-V": 1.07, "PBE0-D3(BJ)": 0.73, "r²SCAN-D4": 0.22, "LC-ωPBE-D3(BJ)": 1.04}, {"member": "oxalate", "note": "[Fe(C₂O₄)(H₂O)₄]⁺ + e⁻ ⇌ [Fe(C₂O₄)(H₂O)₄].", "ωB97M-V": 1.22, "PBE0-D3(BJ)": 0.88, "r²SCAN-D4": 0.36, "LC-ωPBE-D3(BJ)": 1.19}], "agreement": {"margin": 0.05, "all methods": {"on_each_member's_sign": {"agree": 4, "disagree": 1}, "on_each_pair's_order": {"agree": 8, "disagree": 0, "too_close_to_tell": 2}}, "PBE0-D3(BJ) against ωB97M-V": {"on_each_member's_sign": {"agree": 4, "disagree": 0, "too_close_to_tell": 1}, "on_each_pair's_order": {"agree": 9, "disagree": 0, "too_close_to_tell": 1}, "mean_difference": -0.342, "mean_absolute_difference_as_percent_of_the_mean_size": 33.1, "mean_absolute_difference_in_changes_between_members_as_percent_of_their_mean_size": 10.8}, "r²SCAN-D4 against ωB97M-V": {"on_each_member's_sign": {"agree": 4, "disagree": 1}, "on_each_pair's_order": {"agree": 8, "disagree": 0, "too_close_to_tell": 2}, "mean_difference": -0.84, "mean_absolute_difference_as_percent_of_the_mean_size": 81.2, "mean_absolute_difference_in_changes_between_members_as_percent_of_their_mean_size": 24.9}, "LC-ωPBE-D3(BJ) against ωB97M-V": {"on_each_member's_sign": {"agree": 5, "disagree": 0}, "on_each_pair's_order": {"agree": 9, "disagree": 0, "too_close_to_tell": 1}, "mean_difference": -0.056, "mean_absolute_difference_as_percent_of_the_mean_size": 5.4, "mean_absolute_difference_in_changes_between_members_as_percent_of_their_mean_size": 11.2}}}]}